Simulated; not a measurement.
{"formula": "AgCuIn2Te2Se2", "space_group": "C2", "property": "Seebeck coefficient against doping and temperature", "of": {"carriers": "holes"}, "method": {"name": "Boltzmann equation at a constant relaxation time, on r²SCAN's bands with spin–orbit coupling and without rVV10", "program": "The DFT code and BoltzTraP2 26.3.1", "known_error": "In our tests on six undoped semimetals at 300 K, it had the wrong sign in four, and missed the measured coefficients by 9 to 177 μV/K. In later tests with the DFT code on ScAs and WSi₂, whose bands overlap by over 1 eV, it had the right signs, and missed their small coefficients by up to 7 μV/K. In our tests on 18 doped crystals with gaps under 1 eV in r²SCAN, it missed 76 measured coefficients by 24 μV/K in the median, and nine in ten by under 100."}, "notes": ["BoltzTraP2 interpolated the bands from 185 k-points that symmetry leaves distinct, and misses further points near the edges by about 2 meV.", "The undoped values hang on the gap, and the coefficient above all on the assumption that electrons and holes have the same relaxation time. At 300 K they hold only for a perfect crystal, since a real one's defects can outnumber so few carriers.", "Each mass is that of one parabolic band with as many holes and the same conductivity or Seebeck coefficient. Those are of the holes alone, and count the undoped crystal's own among them.", "The values without an axis are for grains of all orientations side by side. In so low a symmetry the axes are the conductivity's principal ones, which are found anew at each doping and temperature.", "While one sign of carrier conducts, the coefficient depends on how the relaxation time changes with energy, and not on its length. The second set of values has scattering in proportion to the density of states, which in doped crystals missed measurements by more, nearly always falling short, and sometimes had the wrong sign.", "Doping only moves the Fermi level in the static crystal's bands, which is crude at 10²¹ per cm³. Phonon drag and polarons are left out, and whether the crystal can be so doped or so heated isn't calculated.", "The remaining notes are on the crystal's structure and ground state.", "The ground state's two gaps alone don't show whether spin–orbit coupling has inverted the bands.", "r²SCAN+rVV10 puts Cu's and Ag's filled d levels too high, so such a compound's gap is typically 0.6 to 1.1 eV too narrow, and can close.", "With spin–orbit coupling a gap in r²SCAN+rVV10 is usually too narrow, unless the bands are inverted, so it needn't be nearer the real one than the gap without."], "caution": "Some of these results are doubtful; see the notes after them.", "structure": {"cell": {"a": 8.601, "b": 12.203, "c": 6.131, "beta": 134.63}, "sites": [["Ag", "2a", 0, 0, 0], ["Cu", "2b", 0, 0.2774, 0.5], ["In", "2a", 0, 0.5085, 0], ["In", "2b", 0, 0.7693, 0.5], ["Te", "4c", 0.2244, 0.1469, 0.961], ["Se", "4c", 0.2337, 0.384, 0.4908]], "relaxed_in": "r²SCAN+rVV10", "starting_structure": "a calculated one from the Materials Project"}, "values": {"net_doping_per_cm3": [1e+18, 1e+19, 1e+20, 1e+21], "seebeck_coefficient_microvolt_per_K": {"300 K": [351, 265, 120, 47], "600 K": [-90, 245, 207, 93], "900 K": [-90, 25, 254, 128]}, "seebeck_coefficient_with_scattering_by_density_of_states_microvolt_per_K": {"300 K": [-298, 93, 60, 2], "600 K": [-122, -206, 6, 15], "900 K": [-78, -114, -161, 17]}, "seebeck_coefficient_by_axis_microvolt_per_K": {"best conducting": {"300 K": [352, 240, 112, 47], "600 K": [-74, 253, 199, 93], "900 K": [-84, 41, 251, 128]}, "second": {"300 K": [364, 281, 122, 44], "600 K": [-89, 251, 207, 88], "900 K": [-89, 26, 252, 123]}, "third": {"300 K": [332, 297, 130, 50], "600 K": [-109, 228, 218, 98], "900 K": [-98, 3, 262, 136]}}, "conductivity_over_relaxation_time_1e18_per_ohm_m_s": {"300 K": [0.053, 0.44, 3.8, 28], "600 K": [0.44, 0.47, 3.4, 27], "900 K": [1.3, 1.1, 3.1, 25]}, "conductivity_over_relaxation_time_by_axis_1e18_per_ohm_m_s": {"best conducting": {"300 K": [0.077, 0.63, 4.6, 31], "600 K": [0.48, 0.57, 4.1, 30], "900 K": [1.4, 1.2, 3.7, 28]}, "second": {"300 K": [0.047, 0.41, 3.8, 28], "600 K": [0.42, 0.46, 3.4, 26], "900 K": [1.3, 1.0, 3.1, 24]}, "third": {"300 K": [0.034, 0.28, 2.9, 24], "600 K": [0.41, 0.37, 2.8, 23], "900 K": [1.3, 0.98, 2.6, 22]}}, "undoped_seebeck_coefficient_microvolt_per_K": {"300 K": -208, "600 K": -123, "900 K": -98}, "undoped_seebeck_coefficient_with_scattering_by_density_of_states_microvolt_per_K": {"300 K": -205, "600 K": -103, "900 K": -73}, "undoped_seebeck_coefficient_by_axis_microvolt_per_K": {"best conducting": {"300 K": -185, "600 K": -114, "900 K": -93}, "second": {"300 K": -212, "600 K": -123, "900 K": -97}, "third": {"300 K": -230, "600 K": -134, "900 K": -105}}, "undoped_conductivity_over_relaxation_time_1e18_per_ohm_m_s": {"300 K": 0.057, "600 K": 0.53, "900 K": 1.4}, "undoped_conductivity_over_relaxation_time_by_axis_1e18_per_ohm_m_s": {"best conducting": {"300 K": 0.063, "600 K": 0.57, "900 K": 1.5}, "second": {"300 K": 0.054, "600 K": 0.51, "900 K": 1.4}, "third": {"300 K": 0.053, "600 K": 0.5, "900 K": 1.3}}, "undoped_carriers_of_each_sign_per_cm3": {"300 K": 9.3e+16, "600 K": 1.4e+18, "900 K": 5.1e+18}, "fermi_level_below_the_valence_band_top_eV": {"300 K": [-0.06, 0.0, 0.09, 0.3], "600 K": [-0.17, -0.08, 0.06, 0.28], "900 K": [-0.24, -0.18, 0.0, 0.25]}, "conductivity_mass_in_electron_masses": {"300 K": [0.6, 0.64, 0.75, 1.0], "600 K": [0.76, 0.77, 0.82, 1.1], "900 K": [0.89, 0.89, 0.93, 1.1]}, "seebeck_mass_in_electron_masses": {"300 K": [0.72, 0.78, 0.97, 1.6], "600 K": [1.0, 1.0, 1.1, 1.6], "900 K": [1.2, 1.2, 1.3, 1.6]}, "highest_power_factor_over_relaxation_time_1e10_W_per_m_K2_s": {"300 K": 6.0, "600 K": 23, "900 K": 41}, "doping_at_that_power_factor_per_cm3": {"300 K": 1e+21, "600 K": 1e+21, "900 K": 1e+21}, "seebeck_coefficient_at_that_power_factor_microvolt_per_K": {"300 K": 47, "600 K": 93, "900 K": 128}, "with_a_coefficient_of_at_least_100_microvolt_per_K": {"highest_power_factor_over_relaxation_time_1e10_W_per_m_K2_s": {"300 K": 5.5, "600 K": 22}, "doping_at_that_power_factor_per_cm3": {"300 K": 1e+20, "600 K": 8e+20}, "seebeck_coefficient_at_that_power_factor_microvolt_per_K": {"300 K": 101, "600 K": 100}}, "gap_of_these_bands_eV": 0.14}, "ground_state": {"method": "r²SCAN+rVV10", "program": "dft", "energy_above_hull_meV_per_atom": 26, "magnetic_order": "none"}, "notes_on_the_results": {"notes": ["The undoped crystal's own electrons and holes change the coefficient by 10 μV/K or more up to 10¹⁸ per cm³ at 300 K, up to 10¹⁹ at 600 K and up to 10²⁰ at 900 K, and the second set's often at heavier doping and lower temperature too. Those values, of which some even have their sign reversed, hang on the gap, and on giving electrons and holes the same relaxation time. r²SCAN usually makes a gap too narrow. HSE06 gives these bands a gap of 0.65 eV.", "The bands have a gap of 0.14 eV, against a gap of 0.26 eV without spin–orbit coupling. A narrow gap or an overlap can change much with the method, and these results with it.", "Within 0.3 eV of their top, the valence bands have maxima at Γ (one valley) and at Γ (one valley, 0.05 eV lower).", "The highest power factor is sought among the dopings of 10¹⁷ to 10²¹ per cm³ that give the coefficient the carriers' own sign, and leave the Fermi level within 0.5 eV of the gap. At 300, 600 and 900 K it is still rising at one of those limits. At 300 and 600 K its coefficient is under 100 μV/K in size, so the carriers' own conduction of heat would leave a poor thermoelectric."]}, "run_times": {"this_property": ["r²SCAN single point (8 atoms, 36 k-points): 9 s on 4 vCPUs (Intel Xeon Platinum 8488C).", "r²SCAN single point (8 atoms, 189 k-points): 3 s on one H100 GPU.", "r²SCAN single point with band energies, 2 runs (8 atoms, 96 k-points): 17 s (bands at 5 k-points) and 49 s (bands at 171 k-points) on 4 vCPUs (Intel Xeon 6975P-C).", "r²SCAN single point with band energies (8 atoms, 96 k-points, bands at 5 k-points): 3 s on one H100 GPU.", "r²SCAN+SOC single point with band energies, 2 runs (8 atoms, 75 k-points): 35 s (bands at 95 k-points) and 46 s (bands at 64 k-points) on 16 vCPUs.", "r²SCAN+SOC single point with band energies, 2 runs (8 atoms, 75 k-points): 37 s (bands at 5 k-points) and 94 s (bands at 45 k-points) on 4 vCPUs.", "BoltzTraP2, band interpolation and Boltzmann transport (8 atoms, 12 bands, 185 irreducible k-points): 25 s on 4 vCPUs (AMD EPYC).", "BoltzTraP2, band interpolation and search for valleys (8 atoms, 12 bands, 185 irreducible k-points): 17 s on 4 vCPUs (AMD EPYC).", "Together these used 38 vCPU-minutes and 6 s of an H100."]}}